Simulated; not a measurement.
{"formula": "Sn(SeO3)2", "space_group": "P2_1/c", "property": "Seebeck coefficient against doping and temperature", "of": {"carriers": "holes"}, "method": {"name": "Boltzmann equation at a constant relaxation time, on r²SCAN's bands with spin–orbit coupling", "program": "The DFT code and BoltzTraP2 26.3.1", "known_error": "In our only tests with gaps over 1 eV in r²SCAN, on three oxides and TiCoSb, whose gaps reach 2.2 eV, it fell short of all 14 measured coefficients, typically by a third. Our checks add no k-points between the lines that a note describes, so a value can occasionally be off by several times what they show, above all where many bands cross near an edge, as in a supercell."}, "notes": ["Each mass is that of one parabolic band with as many holes and the same conductivity or Seebeck coefficient.", "The values without an axis are for grains of all orientations side by side. In so low a symmetry the axes are the conductivity's principal ones, which are found anew at each doping and temperature.", "While one sign of carrier conducts, the coefficient depends on how the relaxation time changes with energy, and not on its length. The second set of values has scattering in proportion to the density of states, which in doped crystals missed measurements by more, nearly always falling short, and sometimes had the wrong sign.", "Doping only moves the Fermi level in the static crystal's bands, which is crude at 10²¹ per cm³. Phonon drag and polarons are left out, and whether the crystal can be so doped or so heated isn't calculated.", "The remaining notes are on the crystal's structure and ground state.", "The gap in r²SCAN is typically 20 to 30% too narrow, by our tests."], "caution": "Some of these results are doubtful; see the notes after them.", "values": {"net_doping_per_cm3": [1e+18, 1e+19, 1e+20, 1e+21], "seebeck_coefficient_microvolt_per_K": {"300 K": [661, 463, 267, 94], "600 K": [741, 543, 346, 158], "900 K": [789, 590, 393, 200]}, "seebeck_coefficient_with_scattering_by_density_of_states_microvolt_per_K": {"300 K": [625, 427, 230, 51], "600 K": [693, 494, 297, 107], "900 K": [738, 539, 341, 148]}, "seebeck_coefficient_by_axis_microvolt_per_K": {"best conducting": {"300 K": [665, 467, 272, 107], "600 K": [755, 557, 360, 173], "900 K": [799, 601, 403, 209]}, "second": {"300 K": [646, 448, 252, 79], "600 K": [722, 524, 327, 140], "900 K": [770, 571, 373, 181]}, "third": {"300 K": [678, 480, 282, 89], "600 K": [739, 540, 342, 148], "900 K": [791, 593, 395, 205]}}, "conductivity_over_relaxation_time_1e18_per_ohm_m_s": {"300 K": [0.0086, 0.086, 0.85, 7.7], "600 K": [0.0072, 0.072, 0.71, 6.4], "900 K": [0.0057, 0.057, 0.57, 5.2]}, "conductivity_over_relaxation_time_by_axis_1e18_per_ohm_m_s": {"best conducting": {"300 K": [0.011, 0.11, 1.1, 11], "600 K": [0.01, 0.1, 1.0, 9.5], "900 K": [0.0085, 0.085, 0.85, 8.0]}, "second": {"300 K": [0.0094, 0.094, 0.92, 7.2], "600 K": [0.0069, 0.068, 0.67, 5.6], "900 K": [0.005, 0.05, 0.49, 4.3]}, "third": {"300 K": [0.0053, 0.053, 0.54, 5.5], "600 K": [0.0046, 0.046, 0.46, 4.1], "900 K": [0.0037, 0.037, 0.37, 3.3]}}, "fermi_level_below_the_valence_band_top_eV": {"300 K": [-0.14, -0.08, -0.02, 0.08], "600 K": [-0.33, -0.21, -0.09, 0.05], "900 K": [-0.55, -0.37, -0.19, 0.0]}, "conductivity_mass_in_electron_masses": {"300 K": [3.3, 3.3, 3.3, 3.6], "600 K": [3.9, 3.9, 4.0, 4.4], "900 K": [4.9, 4.9, 5.0, 5.4]}, "seebeck_mass_in_electron_masses": {"300 K": [3.7, 3.7, 3.6, 3.3], "600 K": [3.4, 3.4, 3.4, 3.3], "900 K": [3.3, 3.3, 3.3, 3.2]}, "highest_power_factor_over_relaxation_time_1e10_W_per_m_K2_s": {"300 K": 8.1, "600 K": 16, "900 K": 21}, "doping_at_that_power_factor_per_cm3": {"300 K": 4e+20, "600 K": 9e+20, "900 K": 1e+21}, "seebeck_coefficient_at_that_power_factor_microvolt_per_K": {"300 K": 153, "600 K": 169, "900 K": 200}, "gap_of_these_bands_eV": 4.0}, "structure": {"cell": {"a": 4.811, "b": 8.594, "c": 7.036, "beta": 111.43}, "sites": [["Sn", "2a", 0, 0, 0], ["Se", "4e", 0.3616, 0.1509, 0.6883], ["O", "4e", 0.0827, 0.0646, 0.7433], ["O", "4e", 0.2782, 0.1567, 0.1984], ["O", "4e", 0.3493, 0.6538, 0.5794]], "relaxed_in": "r²SCAN", "starting_structure": "a calculated one from the Materials Project"}, "ground_state": {"method": "r²SCAN", "program": "dft", "energy_above_hull_meV_per_atom": 0, "magnetic_order": "none"}, "notes_on_the_results": {"notes": ["The bands have a gap of 4.00 eV, against a gap of 4.00 eV without spin–orbit coupling.", "Within 0.3 eV of their top, the valence bands have maxima at Γ (one valley) and at the zone-boundary point k = (0, 0, 0.5) (one valley, 0.29 eV lower). Here k is in the reciprocal axes of the conventional cell. Valleys with a barrier of under 15 meV between them count as one. Where two bands cross, the interpolation can make the crossing look like a valley.", "The sums count the calculated bands' states within 1.2 eV of the band edges, with BoltzTraP2's limit on the Fermi function's argument (fd._FD_XMAX) set to 60. For the second set, our script finds the mean squared velocity at each energy in bins of 0.005 meV, on up to eight randomly shifted k-meshes.", "BoltzTraP2 interpolated the bands from 842 k-points that symmetry leaves distinct, and misses further points near the edges by about 1 meV. The crystal's lattice planes lie up to 8.6 Å apart, so each k-point near a band edge was put on a line of 12 across the zone, at right angles to those planes. As a check, the sums were repeated with lines of half as many, and with a Fourier series that is smoother from one line to the next, each time with other random shifts. That changes the given tables of Seebeck coefficients and conductivities by 3% or less, with a coefficient's size taken as at least 86 μV/K and at most 500.", "The highest power factor is sought among the dopings of 10¹⁷ to 10²¹ per cm³ that give the coefficient the carriers' own sign, and leave the Fermi level within 0.5 eV of the gap. At 900 K it is still rising at one of those limits."]}, "run_times": {"this_property": ["r²SCAN+SOC single point with band energies, 6 runs (18 atoms, 40 k-points): from 29 s (bands at 52 k-points) to 5.2 min (bands at 186 k-points) on 16 vCPUs, summing to 13 min.", "BoltzTraP2, band interpolation and Boltzmann transport, 3 runs (18 atoms, 15 bands): from 23 s to 29 s (both of those: 842 irreducible k-points) on 4 vCPUs (AMD EPYC), summing to 77 s.", "BoltzTraP2, band interpolation and search for valleys (18 atoms, 15 bands, 291 irreducible k-points): 3 s on 4 vCPUs (AMD EPYC).", "Together these used 3.6 vCPU-hours."]}}